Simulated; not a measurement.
{"material": "amorphous ZrO₂", "defect": "interstitial Pt", "method": "These results are calculated by density functional theory, in the hybrid HSE06 unless a key names another functional. The film is modelled by 6 periodic cells, with no surface, which were chosen from 12 for a low energy and a wide gap. First the learned potential PET-MAD-S 1.6 quenched them from the melt at about 70 K/ps, with springs to keep hot anions from pairing. r²SCAN then aged each by keeping whichever of over 100 local disturbances lowered it, and r²SCAN+rVV10 relaxed it to zero stress. Plain r²SCAN then relaxed its atoms once more. Each site is a random hollow of a cell. The film only relaxes about the defect, and isn't melted or annealed with it, so an impurity that was there during growth may be bonded otherwise. The search can move the defect by a bond or more, and to another place at each charge. Our plane-wave PAW DFT code relaxed each charge at fixed volume and spin, first in r²SCAN (500 eV) from distorted starts and from the neighbouring charges' structures, and then in HSE06 (450 eV) from the best of those, at Γ. Spin–orbit coupling and zero-point motion are left out. Charged cells have Kumagai and Oba's correction, and vertical levels that of Gake et al., both in our own code, with the film's dielectric constants from perturbation theory in r²SCAN, at Γ in one to three of its cells.", "known_error": "In our tests, mostly on vacancies, H and main-group guests in oxides and nitrides, a site's thermodynamic level in HSE06 moved by 0.05 eV in VASP at the same structures (root mean square), by 0.2 in a cell four times as large, and by 0.2 with 60% more starts, which moved a mean of six sites by 0.1. Most hardly moved, and a few by 1 eV or more. Those starts moved HSE06's vertical levels by 0.4 eV, and formation energies in both HSE06 and r²SCAN by 0.2, apart from two sites in Si₃N₄. Where we compared them, HSE06's gaps of such cells lay from about 1.5 eV under measured ones (SiO₂ and AlN) to about 1 over (Nb₂O₅), so whether a level near an edge is in a real film's gap isn't settled.", "check_against_measurements": "In HSE06, eleven vertical levels in amorphous oxides were 0.9 eV from measured absorption, photoemission and detrapping energies (root mean square), which misses our bar of 0.6, though an absorption also has the attraction that these leave out. The error in a change was 1.2 eV, against 2.1 for predicting none. HSE06's thermodynamic levels in two silicate glasses failed against redox potentials in melts: under 80% of pairs were in order, and changes were worse than predicting none. A melt compensates each charge and these cells don't, and the errors follow the defect's charge, by about 1 eV for each unit.", "definitions": "A level is the Fermi level at which two relaxed charges are equal in energy, whatever barrier lies between them. A vertical level keeps the atoms of its first charge, and has no attraction between electron and hole. Each method's edges are its own highest filled and lowest empty levels of the same cell with nothing added. They can be tail states, and they and the film's own traps can lie on the miscoordinated atoms that a fast quench leaves. U is the level at which a charge gains an electron less that at which it loses one. It is given only at sites where every carrier is on or beside the defect, and the spin on the Pt changes in both steps with no bond between anions made or broken, so its mean needn't be the difference of the mean levels. A carrier counts as spread if under about half of it lies in a sphere of 15 atoms' volume. So small a cell can't hold a shallow, hydrogen-like state. A state with no unpaired electron is spin-restricted. Each method has its own state of each charge, which is the lowest that it found, except that one with a spread carrier has to be 0.7 eV lower to count, and one with a carrier trapped elsewhere 0.5 eV. Charges that weren't tried can be lower, as the film itself can trap further carriers. A bond is any contact within 0.45 Å of the covalent radii's sum that no third atom bridges at over 80°. Formation energies have the Fermi level at the method's own valence edge, and exchange atoms with fcc Pt. They leave out what the glass itself gained, where undoing the defect shows a gain. If the Pt held all the change, its formal valence would be the charge. An atom's spin or share is that in its Voronoi cell.", "charges_tried": ["+4", "+3", "+2", "+1", "0", "−1"], "site": "5 of 6", "place_angstrom": [8.58, 2.08, 9.08], "the_host_cells_atoms_by_number_of_bonds_in_r2scan": {"O": {"2": 2, "3": 42, "4": 27, "5": 1}, "Zr": {"5": 1, "6": 13, "7": 16, "8": 6}}, "structure_before_relaxing_made_from_the_r2scan_host": {"lattice_angstrom": [[11.204, 0.225, 0.148], [0.222, 10.818, -0.21], [0.147, -0.21, 11.094]], "positions_angstrom": {"O1": [10.89, 10.2, 6.5], "O2": [0.36, 4.47, 8.98], "O3": [2.7, 1.7, 4.26], "O4": [1.97, 10.28, 7.81], "O5": [10.08, 2.82, 10.54], "O6": [5.48, 2.83, 4.78], "O7": [5.04, 0.45, 3.21], "O8": [6.17, 8.89, 4.09], "O9": [1.92, 9.09, 10.5], "O10": [4.14, 3.15, 9.76], "O11": [0.84, 1.11, 2.37], "O12": [7.77, 1.85, 2.73], "O13": [2.63, 1.55, 0.39], "O14": [1.19, 3.8, 0.32], "O15": [4.67, 7.08, 9.78], "O16": [3.24, 2.9, 6.46], "O17": [1.28, 7.68, 4.29], "O18": [2.52, 5.21, 7.84], "O19": [7.47, 0.06, 6.06], "O20": [2.7, 5.44, 1.47], "O21": [10.28, 1.81, 4.56], "O22": [6.87, 7.38, 0.7], "O23": [0.3, 4.13, 6.04], "O24": [10.19, 2.56, 7.76], "O25": [10.8, 9.93, 1.43], "O26": [4.38, 7.54, 1.71], "O27": [7.12, 6.85, 3.22], "O28": [11.03, 7.25, 10.78], "O29": [4.79, 0.23, 5.97], "O30": [9.69, 4.94, 4.52], "O31": [9.7, 10.87, 9.05], "O32": [9.7, 5.46, 0.85], "O33": [10.07, 2.91, 2.05], "O34": [9.14, 7.84, 1.9], "O35": [2.51, 10.11, 5.38], "O36": [2.15, 5.13, 4.26], "O37": [9.0, 8.88, 10.55], "O38": [9.23, 0.97, 0.76], "O39": [6.36, 2.26, 7.9], "O40": [8.51, 8.19, 6.68], "O41": [6.8, 10.05, 9.03], "O42": [8.43, 10.26, 3.4], "O43": [9.81, 7.74, 4.38], "O44": [4.18, 0.34, 8.48], "O45": [7.2, 5.64, 5.64], "O46": [0.42, 6.78, 6.59], "O47": [3.89, 7.79, 4.62], "O48": [4.35, 9.53, 10.66], "O49": [1.83, 1.82, 8.64], "O50": [10.95, 10.18, 3.94], "O51": [1.6, 7.66, 1.62], "O52": [2.91, 10.03, 2.82], "O53": [8.48, 4.42, 7.31], "O54": [7.82, 2.66, 5.45], "O55": [4.72, 5.53, 3.45], "O56": [4.66, 5.13, 5.95], "O57": [5.74, 7.42, 6.9], "O58": [7.32, 7.23, 9.29], "O59": [0.99, 1.46, 6.32], "O60": [2.79, 7.69, 7.61], "O61": [0.53, 0.34, 10.2], "O62": [7.14, 1.96, 10.75], "O63": [0.31, 8.46, 8.47], "O64": [6.81, 9.99, 0.74], "O65": [9.6, 6.25, 8.82], "O66": [7.54, 4.67, 2.09], "O67": [2.15, 6.25, 10.26], "O68": [5.98, 4.94, 8.21], "O69": [3.77, 3.03, 2.38], "O70": [11.19, 6.23, 2.79], "O71": [7.97, 4.44, 10.28], "O72": [5.27, 4.54, 0.44], "Zr73": [6.42, 3.89, 6.37], "Zr74": [3.07, 7.94, 0.08], "Zr75": [6.74, 1.24, 4.27], "Zr76": [5.82, 5.89, 1.76], "Zr77": [6.13, 8.51, 10.31], "Zr78": [9.62, 4.12, 9.04], "Zr79": [8.42, 3.24, 0.89], "Zr80": [3.2, 1.03, 2.34], "Zr81": [0.26, 2.06, 0.53], "Zr82": [7.96, 0.06, 10.62], "Zr83": [11.11, 0.8, 8.26], "Zr84": [11.08, 8.49, 2.81], "Zr85": [0.84, 6.49, 8.65], "Zr86": [8.92, 6.85, 10.73], "Zr87": [10.99, 9.47, 10.43], "Zr88": [6.07, 3.49, 9.68], "Zr89": [9.68, 0.8, 2.75], "Zr90": [4.27, 6.28, 7.85], "Zr91": [3.67, 3.69, 4.51], "Zr92": [6.09, 0.3, 7.6], "Zr93": [0.67, 5.75, 0.69], "Zr94": [7.34, 8.83, 2.36], "Zr95": [0.93, 0.61, 4.47], "Zr96": [1.55, 3.49, 7.53], "Zr97": [9.26, 9.5, 5.44], "Zr98": [7.84, 6.55, 7.5], "Zr99": [3.29, 3.73, 0.51], "Zr100": [2.96, 0.88, 6.88], "Zr101": [2.69, -0.08, 9.9], "Zr102": [9.7, 3.31, 5.79], "Zr103": [1.42, 8.63, 6.53], "Zr104": [9.01, 5.92, 2.86], "Zr105": [5.75, 6.85, 4.9], "Zr106": [2.85, 6.77, 3.14], "Zr107": [4.32, 9.78, 4.24], "Zr108": [0.25, 5.83, 4.84], "Pt109": [8.58, 2.08, 9.08]}}, "gap_in_hse06_ev": 5.26, "gap_in_r2scan_ev": 4.09, "levels": [{"charges": "+4/+3", "above_valence_edge_in_hse06_ev": 1.51, "below_conduction_edge_in_hse06_ev": 3.75, "above_valence_edge_in_r2scan_ev": 0.76}, {"charges": "+3/+2", "above_valence_edge_in_hse06_ev": 1.18, "below_conduction_edge_in_hse06_ev": 4.08, "above_valence_edge_in_r2scan_ev": 0.47}, {"charges": "+2/+1", "above_valence_edge_in_hse06_ev": 3.01, "below_conduction_edge_in_hse06_ev": 2.25, "above_valence_edge_in_r2scan_ev": 2.12}, {"charges": "+1/0", "above_valence_edge_in_hse06_ev": 2.32, "below_conduction_edge_in_hse06_ev": 2.94, "above_valence_edge_in_r2scan_ev": 1.5}, {"charges": "0/−1", "above_valence_edge_in_hse06_ev": 4.48, "below_conduction_edge_in_hse06_ev": 0.78, "above_valence_edge_in_r2scan_ev": 3.68}, {"charges": "+4/+2", "above_valence_edge_in_hse06_ev": 1.34, "below_conduction_edge_in_hse06_ev": 3.92, "above_valence_edge_in_r2scan_ev": 0.61}, {"charges": "+2/0", "above_valence_edge_in_hse06_ev": 2.66, "below_conduction_edge_in_hse06_ev": 2.6, "above_valence_edge_in_r2scan_ev": 1.81}], "vertical_levels": [{"from_charge": "+4", "to_charge": "+3", "above_valence_edge_in_hse06_ev": 3.82, "below_conduction_edge_in_hse06_ev": 1.44}, {"from_charge": "+3", "to_charge": "+4", "above_valence_edge_in_hse06_ev": -0.31, "below_conduction_edge_in_hse06_ev": 5.57, "notes_on_hse06": ["Here it lies within the valence band."]}, {"from_charge": "+3", "to_charge": "+2", "above_valence_edge_in_hse06_ev": 2.49, "below_conduction_edge_in_hse06_ev": 2.77}, {"from_charge": "+2", "to_charge": "+3", "above_valence_edge_in_hse06_ev": -0.02, "below_conduction_edge_in_hse06_ev": 5.28, "notes_on_hse06": ["Here it lies within the valence band."]}, {"from_charge": "+2", "to_charge": "+1", "above_valence_edge_in_hse06_ev": 4.69, "below_conduction_edge_in_hse06_ev": 0.57}, {"from_charge": "+1", "to_charge": "+2", "above_valence_edge_in_hse06_ev": 0.88, "below_conduction_edge_in_hse06_ev": 4.38}, {"from_charge": "+1", "to_charge": "0", "above_valence_edge_in_hse06_ev": 3.67, "below_conduction_edge_in_hse06_ev": 1.58}, {"from_charge": "0", "to_charge": "+1", "above_valence_edge_in_hse06_ev": 1.19, "below_conduction_edge_in_hse06_ev": 4.07}, {"from_charge": "−1", "to_charge": "0", "above_valence_edge_in_hse06_ev": 2.69, "below_conduction_edge_in_hse06_ev": 2.57}], "u_by_charge_in_hse06_ev": {"+3": -0.33, "+2": 1.83, "+1": -0.68, "0": 2.16}, "states_in_hse06": [{"charge": "+4", "unpaired_electrons": 0, "carriers": "on or beside the defect", "lowest_of_the_charges_tried_at_fermi_levels": "below 1.34 eV", "formation_energy_in_r2scan_ev": -2.74, "correction_included_in_hse06_ev": 2.24, "bonds_of_the_added_Pt": "O at 2.00, O at 2.01, O at 2.03, O at 2.03, O at 2.04, O at 2.04 Å", "other_minima": [{"uncorrected_energy_over_this_in_hse06_ev": 0.64, "unpaired_electrons": 2, "carriers": "some trapped elsewhere in the film"}], "unpaired_electrons_tried_in_either_method": [0, 2, 4], "starts": {"HSE06": 2, "r²SCAN": 29}, "largest_force_ev_per_angstrom": 0.007, "relaxed_positions_of_atoms_that_moved_over_0.15_angstrom": {"O1": [10.13, 10.86, 6.52], "O6": [5.62, 2.93, 4.82], "O19": [7.21, 0.04, 6.33], "O21": [10.37, 1.92, 4.42], "O24": [9.97, 2.53, 7.76], "O29": [4.69, 0.01, 5.94], "O31": [9.27, 11.26, 8.81], "O38": [9.07, 0.89, 0.74], "O39": [6.89, 2.48, 7.97], "O40": [8.16, 8.41, 6.74], "O41": [6.65, 9.84, 9.11], "O42": [8.35, 10.31, 3.55], "O43": [9.84, 7.79, 4.53], "O44": [4.12, -0.07, 8.38], "O45": [7.2, 5.81, 5.76], "O50": [10.95, 10.19, 4.09], "O53": [8.62, 4.56, 7.22], "O54": [7.96, 2.39, 5.66], "O57": [5.59, 7.76, 6.9], "O60": [2.9, 7.76, 7.53], "O63": [0.21, 8.55, 8.39], "Zr73": [6.55, 3.99, 6.44], "Zr77": [6.04, 8.39, 10.46], "Zr82": [7.77, 0.06, 10.61], "Zr85": [0.68, 6.52, 8.68], "Zr87": [11.03, 9.44, 10.59], "Zr92": [5.79, -1.06, 7.41], "Zr96": [1.7, 3.53, 7.56], "Zr97": [9.13, 9.5, 5.37], "Zr102": [9.88, 3.36, 5.69], "Pt109": [8.41, 1.3, 7.32]}}, {"charge": "+3", "unpaired_electrons": 1, "carriers": "on or beside the defect", "formation_energy_in_r2scan_ev": -1.98, "correction_included_in_hse06_ev": 1.5, "bonds_of_the_added_Pt": "O at 2.01, O at 2.02, O at 2.03, O at 2.05, O at 2.21 Å", "atoms_with_most_spin": [{"atom": "Pt109", "spin": 0.55}, {"atom": "O39", "spin": 0.26, "from_the_added_atom_angstrom": 2.2, "bonds": "Zr at 2.08, Zr at 2.10, Pt at 2.21 Å"}], "other_minima": [{"uncorrected_energy_over_this_in_hse06_ev": 0.32, "unpaired_electrons": 1}], "unpaired_electrons_tried_in_either_method": [1, 3], "starts": {"HSE06": 2, "r²SCAN": 26}, "largest_force_ev_per_angstrom": 0.036, "relaxed_positions_of_atoms_that_moved_over_0.15_angstrom": {"O19": [7.3, 0.04, 6.26], "O24": [10.03, 2.52, 7.76], "O29": [4.74, 0.03, 5.92], "O31": [9.31, 11.19, 8.66], "O37": [9.09, 8.96, 10.46], "O39": [6.59, 2.52, 7.92], "O40": [8.13, 8.43, 6.75], "O41": [6.7, 9.86, 9.09], "O42": [8.38, 10.29, 3.55], "O44": [4.18, -0.08, 8.37], "O45": [7.18, 5.84, 5.79], "O53": [8.58, 4.53, 7.26], "O54": [7.88, 2.49, 5.66], "O57": [5.49, 7.84, 6.87], "O60": [2.66, 7.64, 7.66], "O68": [6.02, 5.09, 8.22], "Zr77": [6.08, 8.44, 10.45], "Zr87": [11.07, 9.41, 10.56], "Zr92": [5.87, -1.04, 7.38], "Zr98": [7.94, 6.6, 7.6], "Zr102": [9.82, 3.39, 5.72], "Pt109": [8.39, 1.39, 7.29]}}, {"charge": "+2", "unpaired_electrons": 0, "carriers": "on or beside the defect", "lowest_of_the_charges_tried_at_fermi_levels": "above 1.34 eV and below 2.66 eV", "formation_energy_in_r2scan_ev": -1.51, "correction_included_in_hse06_ev": 0.85, "bonds_of_the_added_Pt": "O at 2.01, O at 2.03, O at 2.03, O at 2.05 Å", "unpaired_electrons_tried_in_either_method": [0, 2], "starts": {"HSE06": 1, "r²SCAN": 23}, "largest_force_ev_per_angstrom": 0.038, "relaxed_positions_of_atoms_that_moved_over_0.15_angstrom": {"O1": [10.92, 10.0, 6.51], "O10": [4.08, 3.47, 9.68], "O11": [0.94, 1.2, 2.27], "O19": [7.32, 0.02, 6.23], "O21": [10.38, 1.91, 4.43], "O29": [4.77, 0.04, 5.89], "O31": [9.38, 11.12, 8.64], "O37": [9.09, 8.96, 10.47], "O38": [9.09, 0.92, 0.7], "O39": [6.23, 2.64, 7.9], "O40": [8.11, 8.43, 6.76], "O41": [6.7, 9.88, 9.08], "O44": [4.19, -0.08, 8.34], "O45": [7.19, 5.86, 5.78], "O49": [1.99, 1.75, 8.58], "O54": [7.9, 2.45, 5.65], "O57": [5.47, 7.85, 6.86], "O68": [6.12, 5.24, 8.2], "Zr77": [6.08, 8.46, 10.46], "Zr82": [7.86, 0.09, 10.5], "Zr83": [11.16, 0.68, 8.14], "Zr92": [5.89, -1.04, 7.36], "Zr96": [1.7, 3.48, 7.56], "Zr102": [9.84, 3.33, 5.72], "Pt109": [8.52, 1.31, 7.21]}}, {"charge": "+1", "unpaired_electrons": 1, "carriers": "on or beside the defect", "formation_energy_in_r2scan_ev": 0.61, "correction_included_in_hse06_ev": 0.35, "bonds_of_the_added_Pt": "O at 2.03, O at 2.07, O at 2.28 Å", "atoms_with_most_spin": [{"atom": "Pt109", "spin": 0.66}, {"atom": "O19", "spin": 0.14, "from_the_added_atom_angstrom": 2.3, "bonds": "Zr at 2.16, Zr at 2.17, Pt at 2.28, Zr at 2.31 Å"}], "unpaired_electrons_tried_in_either_method": [1, 3], "starts": {"HSE06": 2, "r²SCAN": 18}, "largest_force_ev_per_angstrom": 0.031, "relaxed_positions_of_atoms_that_moved_over_0.15_angstrom": {"O24": [10.41, 2.67, 7.75], "O29": [4.79, 0.03, 5.98], "O31": [9.56, 11.0, 8.87], "O38": [9.07, 0.89, 0.74], "O39": [6.32, 2.52, 7.81], "O40": [8.1, 8.47, 6.81], "O41": [6.65, 9.73, 9.16], "O43": [9.8, 7.82, 4.53], "O44": [4.18, -0.06, 8.43], "O45": [7.19, 5.86, 5.81], "O48": [4.29, 9.49, 10.81], "O57": [5.5, 7.84, 6.87], "O60": [2.66, 7.64, 7.66], "O68": [6.05, 5.12, 8.21], "Zr77": [6.03, 8.37, 10.52], "Zr82": [7.82, 0.0, 10.56], "Zr92": [6.0, -1.03, 7.38], "Zr98": [7.89, 6.56, 7.64], "Pt109": [7.85, 1.22, 8.08]}}, {"charge": "0", "unpaired_electrons": 0, "carriers": "on or beside the defect", "lowest_of_the_charges_tried_at_fermi_levels": "above 2.66 eV and below 4.48 eV", "formation_energy_in_r2scan_ev": 2.11, "bonds_of_the_added_Pt": "O at 2.00, O at 2.07, Zr at 2.63, Zr at 3.08 Å", "unpaired_electrons_tried_in_either_method": [0, 2], "starts": {"HSE06": 1, "r²SCAN": 19}, "largest_force_ev_per_angstrom": 0.031, "relaxed_positions_of_atoms_that_moved_over_0.15_angstrom": {"O10": [4.22, 3.01, 9.81], "O19": [7.39, -0.04, 5.94], "O23": [0.39, 4.1, 5.93], "O24": [10.45, 2.7, 7.73], "O29": [4.8, 0.02, 6.0], "O31": [9.57, 11.05, 8.88], "O39": [6.27, 2.52, 7.79], "O40": [8.14, 8.49, 6.82], "O41": [6.68, 9.77, 9.13], "O44": [4.16, -0.02, 8.47], "O45": [7.19, 5.87, 5.79], "O48": [4.29, 9.53, 10.84], "O57": [5.55, 7.86, 6.87], "O60": [2.65, 7.63, 7.65], "O62": [6.94, 1.95, 11.09], "O68": [6.04, 5.12, 8.21], "O72": [5.2, 4.69, 0.34], "Zr77": [6.04, 8.44, 10.48], "Zr82": [7.82, 0.1, 10.56], "Zr92": [6.12, -0.99, 7.33], "Pt109": [7.85, 1.39, 8.26]}}, {"charge": "−1", "unpaired_electrons": 1, "carriers": "on or beside the defect", "lowest_of_the_charges_tried_at_fermi_levels": "above 4.48 eV", "formation_energy_in_r2scan_ev": 5.79, "correction_included_in_hse06_ev": -0.22, "bonds_of_the_added_Pt": "O at 2.23, O at 2.44, Zr at 2.64, Zr at 2.69 Å", "atoms_with_most_spin": [{"atom": "Pt109", "spin": 0.5}, {"atom": "O39", "spin": 0.17, "from_the_added_atom_angstrom": 2.6, "bonds": "Zr at 2.07, Zr at 2.13, Zr at 2.20 Å"}, {"atom": "O31", "spin": 0.13, "from_the_added_atom_angstrom": 2.2, "bonds": "Zr at 2.09, Zr at 2.15, Pt at 2.23, Zr at 2.23 Å"}], "unpaired_electrons_tried_in_either_method": [1], "starts": {"HSE06": 1, "r²SCAN": 16}, "largest_force_ev_per_angstrom": 0.02, "relaxed_positions_of_atoms_that_moved_over_0.15_angstrom": {"O10": [4.2, 3.0, 9.85], "O24": [10.38, 2.67, 7.74], "O39": [5.93, 2.31, 7.73], "O41": [6.71, 9.94, 9.09], "O62": [6.96, 1.93, 11.08], "Zr88": [6.11, 3.34, 9.67], "Pt109": [8.31, 1.54, 8.35]}}]}